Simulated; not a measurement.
{"material": "amorphous SiO₂/largely crystalline HfO₂ with an oxide layer of 50% Rb and 50% Tb", "family": "dipole layers between amorphous silica and largely crystalline hafnia", "design": {"dopant": "Rb", "codopant": "Tb", "share": 50}, "added_cations_1e14_per_cm2": {"Rb": 3.63, "Tb": 3.63}, "method": "Learned potentials made this structure. NEP89 quenched the two films, and PET-MAD relaxed them, and then, with every mass set to 25 u, melted the middle of the stack at 5000 K, held it at 3200 K for 4.5 ps, cooled it to 1400 K in 9 ps and then to 100 K, and relaxed it. r²SCAN in our DFT code at 500 eV (PAW, Γ point, dipole correction) then relaxed it for up to 12 steps, towards 0.12 eV/Å. Atoms tagged 0 stayed where the potentials put them, and those tagged 2 moved as one body. The undoped stacks' and crystalline oxides' values were calculated beforehand in our DFT code, with the same PAW files. A threshold shift is the vacuum step of a blank, which is the same stack with a layer of HfO₂, less this stack's. The learned potential is poor for open 4f shells, so it melted Y in place of Tb, and only the DFT relaxation tells the two apart. There Tb is trivalent, with its 4f electrons held in the core, so their levels are left out of the gap.", "check_against_measurements": "This method missed its check: for six elements, differences between mean shifts were 0.32 V off, where 0.25 was allowed and predicting no change gives 0.44. That supports a large change's direction, and not its size. The other quantities are unchecked. No measured shift was compared for Rb. No measured shift was compared for Tb.", "limits": "There is no silicon channel, gate metal or fixed charge, and the layer was put at the interface by hand. The potentials have no explicit long-range electrostatics. PET-MAD's energies favour large dipoles more than r²SCAN's do, so it probably exaggerates differences between layers. The slab's free faces can set its gap. The melt's height is fixed by an assumed volume for each oxide, which the added thickness mostly repeats.", "note": "This is one small glass. Its step scatters from glass to glass by 0.6 to 1.2 V, depending on the layer, so only the mean of many is a prediction. A state's shares are as our DFT code divides it among the atoms, and another division would give other shares.", "caution": "Some of these results are doubtful; see the notes after them.", "zero_of_the_shifts": "The blank only adds HfO₂ to HfO₂, which should shift nothing, yet its vacuum step lies 0.26 ± 0.05 V from that of the stack with no layer, for an unknown cause. So the zero of these shifts is unsure by about that much, and those from the blank were mostly more negative than the measured ones.", "threshold_shift_of_all_cells_V": {"mean": -1.155, "standard_error": 0.095, "cells": 125, "mean_from_the_stack_with_no_layer": -0.887}, "r2SCAN": {"vacuum_step_hafnia_less_silica_eV": -0.358, "slab_gap_eV": 3.623, "highest_filled_state_shares": {"O": 0.91, "Si": 0.0, "Hf": 0.0, "Rb": 0.04, "Tb": 0.05}, "lowest_empty_state_shares": {"O": 0.64, "Si": 0.06, "Hf": 0.09, "Rb": 0.07, "Tb": 0.14}, "threshold_shift_V": -0.931, "largest_force_left_eV_per_angstrom": 0.08, "dopants": {"Rb": {"effective_coordination_number": 5.35, "oxygen_bond_angstrom": 2.882, "share_of_its_oxygens_on_Si": 0.42, "share_of_its_oxygens_on_Hf": 0.58}, "Tb": {"effective_coordination_number": 4.51, "oxygen_bond_angstrom": 2.22, "share_of_its_oxygens_on_Si": 0.42, "share_of_its_oxygens_on_Hf": 0.58}}, "Si_O_Si_bridges": 43, "oxygens_on_one_Si": 10, "O_O_bonds": 0}, "structure_from_the_learned_potentials": {"cell_angstrom": [10.5, 10.5, 29.0], "elements": "O O O Si O Si Si Si Si O O O Si O O Si O O Si O Si O O Si O Si O Si O Si O O O O O Si O O Si O Si O O O O O O Si O O O O O O O Si O Si Si Si Si O Si O O O O O Si O O O O Hf O Hf Hf O O O O O O O O O Hf Hf O O O Hf O Hf O O O O Hf O Hf O O O Hf O Hf Hf O O O O Hf Hf Hf O Hf Hf O Hf O O O Hf Hf Hf O O O Hf O Hf O O O O O O O O Hf O O O Rb Rb Rb Tb O O O O Tb Tb O Tb O Rb O O", "tags": "1010011110010111110000110000100011111101010100100001000111101011010101002212212212222111212111222221221121112122122111121111221212211121211112221111111111111111", "positions_angstrom": [[2.745, 5.53, 10.088], [8.64, 5.703, 7.453], [4.402, 9.714, 7.924], [5.654, 4.928, 6.643], [6.681, 10.021, 8.753], [5.363, 0.373, 8.552], [0.688, 3.935, 11.824], [2.3, 6.24, 11.51], [1.61, 4.835, 9.157], [6.353, 4.644, 8.09], [8.553, 8.902, 7.335], [7.925, 4.997, 16.345], [1.719, 0.686, 8.434], [1.242, 3.777, 17.941], [8.54, 6.591, 11.8], [6.4, 9.577, 13.057], [4.899, 0.946, 9.982], [2.142, 9.746, 9.09], [2.967, 1.622, 5.865], [2.766, 3.223, 5.554], [8.082, 9.222, 8.832], [2.188, 3.916, 7.923], [7.851, 7.68, 9.542], [1.533, 1.067, 11.389], [8.873, 7.211, 5.306], [7.969, 4.474, 8.3], [9.904, 9.843, 5.294], [2.728, 4.519, 6.508], [5.639, 3.957, 15.044], [0.227, 0.651, 5.835], [0.451, 7.987, 6.676], [4.494, 1.259, 5.372], [7.577, 5.008, 13.708], [9.142, 9.842, 9.846], [8.134, 4.892, 9.867], [3.376, 8.758, 8.735], [1.429, 1.504, 9.801], [5.746, 8.365, 12.223], [8.563, 2.838, 5.912], [3.08, 0.752, 11.807], [8.208, 5.837, 5.882], [5.671, 0.412, 12.484], [2.876, 1.287, 7.459], [3.745, 6.688, 12.15], [8.455, 3.114, 7.526], [5.592, 3.574, 5.778], [0.99, 2.406, 12.171], [9.53, 8.482, 6.122], [0.432, 0.506, 7.451], [6.58, 5.996, 5.835], [1.726, 0.815, 5.173], [1.127, 7.298, 11.458], [4.114, 5.325, 6.769], [0.811, 6.047, 8.462], [7.326, 1.817, 5.497], [6.764, 5.084, 15.185], [0.649, 10.37, 11.941], [4.603, 1.276, 11.553], [4.922, 7.386, 11.25], [1.43, 6.865, 7.21], [7.606, 6.369, 10.448], [1.761, 5.754, 6.059], [8.942, 5.604, 13.116], [0.602, 4.113, 10.205], [8.563, 4.352, 5.226], [4.836, 2.793, 11.927], [5.712, 1.647, 7.61], [4.174, 8.166, 10.035], [5.797, 2.002, 6.04], [6.281, 9.434, 14.681], [2.737, 7.598, 7.84], [9.898, 2.016, 5.531], [8.185, 3.114, 22.014], [9.658, 10.113, 23.398], [6.869, 1.277, 20.127], [9.66, 3.113, 23.398], [1.821, 8.363, 22.295], [6.814, 8.366, 20.228], [0.454, 4.861, 23.766], [2.934, 6.613, 22.011], [1.264, 6.804, 17.861], [5.655, 6.615, 21.817], [8.513, 1.364, 23.827], [3.262, 4.863, 23.825], [8.183, 6.616, 22.014], [6.639, 3.188, 18.16], [5.856, 8.12, 16.414], [2.872, 4.815, 18.536], [0.454, 8.364, 23.769], [9.216, 10.21, 18.512], [5.654, 10.113, 21.817], [8.087, 8.44, 18.662], [9.552, 4.888, 19.899], [0.151, 6.609, 19.68], [0.408, 3.112, 21.81], [5.702, 1.363, 23.774], [2.936, 3.113, 22.01], [8.514, 8.365, 23.827], [4.408, 3.112, 23.401], [1.595, 4.945, 20.177], [7.072, 1.364, 22.302], [3.261, 1.364, 23.824], [3.921, 6.46, 18.106], [4.307, 1.237, 19.61], [7.073, 4.864, 22.3], [9.605, 8.302, 20.026], [5.333, 6.614, 19.695], [0.421, 9.985, 19.599], [0.405, 10.112, 21.811], [6.831, 5.059, 20.024], [0.406, 6.614, 21.812], [8.515, 4.866, 23.826], [8.528, 9.778, 15.039], [7.07, 8.365, 22.304], [1.823, 4.862, 22.295], [1.034, 1.378, 20.06], [2.787, 8.256, 18.211], [5.456, 10.2, 19.771], [2.944, 2.414, 14.554], [4.405, 10.113, 23.401], [9.222, 2.932, 18.38], [4.284, 8.511, 19.604], [4.279, 4.86, 20.084], [8.064, 4.675, 18.426], [1.822, 1.364, 22.294], [9.659, 6.614, 23.398], [6.469, 9.862, 17.977], [5.703, 4.863, 23.771], [1.639, 8.267, 20.122], [4.406, 6.612, 23.401], [5.658, 3.112, 21.816], [5.263, 3.04, 19.625], [9.825, 6.404, 14.149], [6.018, 6.55, 15.25], [3.261, 8.363, 23.823], [9.111, 6.647, 18.178], [0.454, 1.364, 23.766], [8.086, 8.39, 16.432], [3.984, 3.329, 18.088], [1.548, 9.793, 17.978], [0.31, 3.255, 19.59], [2.933, 10.114, 22.011], [8.182, 10.114, 22.014], [5.702, 8.363, 23.776], [7.881, 2.248, 11.654], [0.422, 2.532, 15.721], [4.737, 1.52, 16.314], [9.905, 8.732, 11.55], [9.764, 4.321, 12.481], [3.998, 8.762, 16.627], [6.486, 7.055, 18.052], [10.318, 9.026, 15.093], [3.956, 3.821, 13.651], [10.012, 7.124, 16.176], [8.406, 1.002, 15.825], [7.844, 1.317, 17.959], [8.051, 9.645, 12.918], [2.411, 10.003, 14.47], [1.893, 4.89, 12.435], [6.017, 6.278, 10.772]]}, "structure_after_r2SCAN": {"cell_angstrom": [10.5, 10.5, 29.0], "elements": "O O O Si O Si Si Si Si O O O Si O O Si O O Si O Si O O Si O Si O Si O Si O O O O O Si O O Si O Si O O O O O O Si O O O O O O O Si O Si Si Si Si O Si O O O O O Si O O O O Hf O Hf Hf O O O O O O O O O Hf Hf O O O Hf O Hf O O O O Hf O Hf O O O Hf O Hf Hf O O O O Hf Hf Hf O Hf Hf O Hf O O O Hf Hf Hf O O O Hf O Hf O O O O O O O O Hf O O O Rb Rb Rb Tb O O O O Tb Tb O Tb O Rb O O", "tags": "1010011110010111110000110000100011111101010100100001000111101011010101002212212212222111212111222221221121112122122111121111221212211121211112221111111111111111", "positions_angstrom": [[2.745, 5.517, 10.073], [8.64, 5.703, 7.453], [4.412, 9.694, 7.893], [5.654, 4.928, 6.643], [6.681, 10.021, 8.753], [5.363, 0.361, 8.527], [0.596, 4.018, 11.779], [2.289, 6.284, 11.458], [1.604, 4.835, 9.142], [6.353, 4.644, 8.09], [8.553, 8.902, 7.335], [7.932, 5.436, 16.057], [1.719, 0.686, 8.434], [1.171, 4.225, 17.578], [8.567, 6.76, 11.561], [6.298, 9.715, 12.896], [4.792, 0.971, 9.894], [2.164, 9.769, 9.097], [2.967, 1.622, 5.865], [2.766, 3.223, 5.554], [8.082, 9.222, 8.832], [2.188, 3.916, 7.923], [7.599, 7.664, 9.314], [1.479, 1.198, 11.343], [8.873, 7.211, 5.306], [7.969, 4.474, 8.3], [9.904, 9.843, 5.294], [2.728, 4.519, 6.508], [5.722, 4.175, 14.784], [0.227, 0.651, 5.835], [0.451, 7.987, 6.676], [4.494, 1.259, 5.372], [7.518, 5.41, 13.494], [9.154, 9.645, 9.916], [8.116, 4.931, 9.845], [3.377, 8.764, 8.72], [1.388, 1.568, 9.747], [5.663, 8.446, 12.163], [8.563, 2.838, 5.912], [3.031, 0.975, 11.756], [8.208, 5.837, 5.882], [5.566, 0.546, 12.366], [2.876, 1.287, 7.459], [3.747, 6.65, 12.135], [8.455, 3.114, 7.526], [5.592, 3.574, 5.778], [0.862, 2.493, 12.143], [9.53, 8.482, 6.122], [0.432, 0.506, 7.451], [6.58, 5.996, 5.835], [1.726, 0.815, 5.173], [1.191, 7.402, 11.397], [4.114, 5.325, 6.769], [0.811, 6.047, 8.462], [7.326, 1.817, 5.497], [6.712, 5.424, 14.96], [0.687, 10.469, 11.921], [4.548, 1.435, 11.426], [4.905, 7.387, 11.226], [1.43, 6.865, 7.21], [7.549, 6.427, 10.305], [1.761, 5.754, 6.059], [8.932, 5.838, 12.893], [0.557, 4.149, 10.165], [8.563, 4.352, 5.226], [4.827, 2.956, 11.768], [5.712, 1.647, 7.61], [4.142, 8.144, 10.017], [5.797, 2.002, 6.04], [6.187, 9.666, 14.523], [2.737, 7.598, 7.84], [9.898, 2.016, 5.531], [8.11, 3.559, 21.658], [9.583, 10.558, 23.043], [6.788, 1.706, 19.752], [9.585, 3.558, 23.043], [1.746, 8.808, 21.94], [6.749, 8.813, 19.883], [0.379, 5.306, 23.41], [2.859, 7.058, 21.655], [1.231, 7.202, 17.505], [5.58, 7.06, 21.461], [8.438, 1.809, 23.471], [3.187, 5.308, 23.469], [8.108, 7.061, 21.659], [6.572, 3.65, 17.825], [5.711, 8.412, 16.206], [2.812, 5.276, 18.142], [0.378, 8.809, 23.413], [9.147, 10.653, 18.157], [5.579, 10.558, 21.462], [8.045, 8.856, 18.348], [9.49, 5.31, 19.6], [0.1, 7.031, 19.356], [0.332, 3.557, 21.455], [5.627, 1.808, 23.418], [2.861, 3.558, 21.654], [8.438, 8.81, 23.472], [4.333, 3.557, 23.045], [1.538, 5.39, 19.808], [6.996, 1.81, 21.947], [3.186, 1.809, 23.468], [3.913, 6.917, 17.691], [4.248, 1.659, 19.191], [6.998, 5.309, 21.945], [9.56, 8.748, 19.685], [5.261, 7.038, 19.378], [0.349, 10.429, 19.24], [0.33, 10.557, 21.456], [6.749, 5.469, 19.725], [0.33, 7.059, 21.456], [8.439, 5.311, 23.47], [8.404, 10.083, 14.793], [6.994, 8.81, 21.948], [1.748, 5.307, 21.94], [0.975, 1.815, 19.684], [2.702, 8.681, 17.887], [5.399, 10.626, 19.421], [2.934, 2.724, 14.351], [4.33, 10.558, 23.046], [9.157, 3.352, 18.064], [4.222, 8.932, 19.254], [4.187, 5.308, 19.712], [8.004, 5.121, 18.154], [1.747, 1.809, 21.939], [9.584, 7.059, 23.042], [6.406, 10.223, 17.622], [5.628, 5.308, 23.415], [1.578, 8.712, 19.756], [4.331, 7.057, 23.045], [5.582, 3.558, 21.461], [5.184, 3.48, 19.266], [9.862, 6.721, 13.808], [5.846, 6.811, 15.05], [3.186, 8.808, 23.467], [9.08, 7.049, 17.897], [0.378, 1.809, 23.41], [8.051, 8.69, 16.165], [3.928, 3.796, 17.706], [1.444, 10.2, 17.584], [0.257, 3.696, 19.241], [2.858, 10.559, 21.656], [8.107, 10.559, 21.659], [5.626, 8.808, 23.42], [7.519, 2.632, 12.747], [0.497, 2.642, 15.544], [4.596, 1.774, 16.124], [9.961, 8.785, 11.78], [9.682, 4.457, 12.421], [3.903, 9.198, 16.307], [6.493, 7.383, 17.792], [10.173, 9.301, 14.604], [3.966, 4.116, 13.421], [9.957, 7.429, 15.87], [8.304, 1.387, 15.42], [7.758, 1.762, 17.592], [7.931, 9.817, 12.753], [2.325, 10.327, 14.311], [1.8, 4.972, 12.388], [6.001, 6.276, 10.792]]}, "notes_on_the_results": {"known_limit": "Where our DFT code holds a lanthanide's 4f shell in the core, it uses pslibrary's PAW files with an added f projector. That projector was set by agreement with VASP, so a repeat in VASP isn't wholly independent. "}, "run_times": ["melt and quench of 2 cells with the learned potential PET-MAD, 64 runs (160 atoms): 2,003 to 4,885 s each on 4 vCPUs (AMD EPYC, Intel Xeon).", "r²SCAN relaxation in our DFT code, 125 runs (160 atoms): 117 to 984 s each on 16 vCPUs (AMD EPYC, Intel Xeon).", "HSE06 single point in our DFT code, 4 runs (160 atoms): 508 to 634 s each on 16 vCPUs (AMD EPYC)."]}